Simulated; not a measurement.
{"formula": "Hg2PO3F", "space_group": "Ibam", "property": "refractive index and optical absorption", "method": {"name": "r²SCAN by independent particles, moved to HSE06's gap, without excitons, local fields, phonons or spin–orbit coupling", "program": "dft", "known_error": "In our tests on 54 crystals with direct gaps over 1.2 eV, it missed the refractive index measured below the gap by 3% on average, while Abbe numbers were about a quarter too high, and absorption near the edge was often only half the measured."}, "notes": ["Local fields, which are strong in a molecule or a molecular ion, would lower the index most along its bonds, and can halve the birefringence. If p, d or f levels of Hg form a band edge, spin–orbit coupling mixes them, which can brighten a weak or forbidden transition, though not one that parity forbids, and can shrink the spread between polarisations.", "The onsets share the error of HSE06's gap. In our tests on 150 semiconductors to which it gave 1 to 4 eV, HSE06 missed the measured gap by 0.3 eV on average, and was up to about 1 eV too narrow in ionic ones.", "Coordinates of k are in the reciprocal axes of the conventional cell.", "The remaining notes are on the crystal's structure and ground state.", "The gap in r²SCAN is typically 20 to 30% too narrow, by our tests."], "values": {"refractive_index_at_long_wavelengths": 1.91, "electronic_permittivity": 3.64, "refractive_index_at_589_nm": 1.98, "refractive_index_at_589_nm_by_polarisation": {"along a": 1.83, "along b": 2.22, "along c": 1.87}, "birefringence_at_long_wavelengths": 0.304, "birefringence_at_589_nm": 0.382, "abbe_number": null, "onset_of_direct_absorption_at_1_per_μm_eV": 3.64, "onset_above_band_gap_eV": 0.95, "onset_of_direct_absorption_at_10_per_μm_eV": 4.08, "direct_absorption_at_589_nm_per_μm": 0, "efficiency_of_an_ideal_solar_cell_0.5_μm_thick_by_direct_absorption_percent": 2.7}, "structure": {"cell": {"a": 9.245, "b": 12.407, "c": 8.674}, "sites": [["Hg", "16k", 0.2119, 0.1008, 0.2216], ["P", "8j", 0.0464, 0.7461, 0], ["O", "8j", 0.0614, 0.1629, 0], ["O", "16k", 0.137, 0.2591, 0.3532], ["F", "8j", 0.041, 0.3629, 0]], "relaxed_in": "r²SCAN", "starting_structure": "a measured one from the Crystallography Open Database"}, "ground_state": {"method": "r²SCAN", "program": "dft", "energy_above_hull_meV_per_atom": 0, "magnetic_order": "none"}, "notes_on_the_results": {"notes": ["Every transition is moved up by 0.66 eV, which makes the least direct gap 2.69 eV, as in HSE06. That is also its band gap.", "The transition across r²SCAN's least direct gap, at the zone-boundary point k = (0, 1, 0), is weak: its Kane energy 2|p|²/m is 0.27 eV, as a mean over polarisations (0.00 along a, 0.00 along b and 0.80 along c). The first transition at that point whose mean Kane energy is 1 eV or more lies 0.97 eV higher.", "Direct absorption that is under 1 per μm, but can still matter in a thick piece, begins at the least direct gap of 2.69 eV.", "Some polarisation reaches 1 per μm at 2.98 eV, and at 4.14 eV all of them do, a spread of 1.15 eV. By axis, it is first reached at 4.14 eV along a, 3.63 eV along b and 2.98 eV along c.", "Up to 10 eV, the mean ε₂, smoothed by 0.1 eV, has peaks of 4.3 at 4.6 eV and 3.3 at 6.2 eV.", "The mean index rises by 0.0637 from 656 to 486 nm, for an Abbe number of 15.4, which doesn't count, since the crystal absorbs at or near those wavelengths.", "Sunlight (AM1.5G) offers 4.1 mA/cm² above the band gap of 2.69 eV, of which a film 500 nm thick on a mirror, with no reflection at its front, absorbs 1.3. With only the radiative loss of a perfect absorber with that gap, a film's efficiency would be 2.7%."]}, "run_times": {"this_property": ["HSE06 single point with band energies (28 atoms, 3×3×3 k-mesh, bands at 2 k-points): 45 s on 16 vCPUs (AMD EPYC).", "r²SCAN single point with independent-particle optics (28 atoms, 45 k-points, 239 bands, k·p interpolation between the k-points): 2.6 min on 4 vCPUs (AMD EPYC).", "r²SCAN single point with independent-particle optics (28 atoms, 45 k-points, 1 k-point for the optics, 43 empty bands): 39 s on 4 vCPUs (AMD EPYC).", "Together these used 25 vCPU-minutes."]}}